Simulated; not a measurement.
{"series": "Selective deposition: a layer of C₆H₆ [benzene] on each surface", "what_changes": "the surface", "about": "These values are gathered from the members' own records, and the series may have further members that aren't given here. A pair of members is compared in the methods that have both. The methods disagree on it if two put it in opposite orders, each by more than any stated margin, and it's otherwise too close to tell if one is within that margin. Signs are counted likewise. A percentage is null where the mean size is within the margin. Agreement between methods doesn't show that they're right.", "quantities": [{"quantity": "the energy of adding the first molecule, in eV", "methods_and_checks": ["Plane-wave PAW DFT on slabs in the DFT code, with no zero-point terms. Learned potentials proposed the packings, r²SCAN+rVV10 relaxed them, and any other method is a single point on those. Each energy is that of its own equation, and the full layer is by our own criterion. A lower packing may exist. This method's transition states missed our check against measurements: r²SCAN+rVV10 put 18 of 19, mostly of small molecules on silicon and metals, lower against the gas than experiments do, and was off by 0.38 eV on average (76% of their mean size, or 3.7 decades in a rate at 250 °C), and rev-vdW-DF2 by 0.30 eV (59%). A second check judged r²SCAN+rVV10's mean errors by pass marks that we fixed beforehand. Its measurements are mostly of small molecules, and its desorptions mostly of weakly bound ones, near 200 K. The 55 free-energy barriers to desorption from metals were 22% off, mostly too high, which passes, but is no better than guessing one value for all (rev-vdW-DF2 was 30% off, mostly too low, and misses). Without Au and Ag r²SCAN+rVV10's error is 32%, which would miss. The 31 on bare oxides and graphite were 18% off, which passes (rev-vdW-DF2 was 29% off, and misses). The 20 prefactors of desorption were 1.5 decades off, mostly too high, which only just passes, but is no better than guessing one value for all. The 16 free-energy barriers to a first reaction on metals were 26% off, mostly too low, which misses (rev-vdW-DF2 was 26% off, mostly too low, and misses). The 14 free-energy barriers to a layer's decomposition on metals were 51% off, mostly too high, which misses, and is no better than guessing one value for all (rev-vdW-DF2 was 50% off, and misses). The worst was four times too high, in a perfect layer that left its fragments no free site, and 3 more layers gave no value. The 10 chances that a precursor reacts at a collision were 4.2 decades off, too high in 8, which misses, and is no better than guessing one value for all (rev-vdW-DF2 was 4.0 decades off, too high in 8, and misses). About half of those references are our estimates from the dose that saturates a face, whereas the calculation is for its best site. The 12 chances that H₂ or CH₄ reacts at a collision with a metal were 1.6 decades off, too high in 12, which passes (rev-vdW-DF2 was 1.0 decades off, too high in 10, and passes). The 43 full layers' densities were 27% off, which misses. On metals the outcome was right for 42 of 43 molecules that react on heating, and 18 of 27 that leave whole, which misses. Another 5 of its slowest cases hadn't ended. No rate was checked for a precursor of Mo, Ru or Hf, on a native oxide, or for any precursor on a layer. The agreement is also counted without RPBE, for lack of a dispersion term. These are calculated steps on ideal slabs, and no forecast of whether or where a film grows, even where the methods agree. A rule that we built on such steps called 22 of 50 published cases of selective deposition rightly (44%), where always saying “no selectivity” gets 25."], "members": [{"member": "bare Mo(110)", "note": "C₆H₆ → C₆H₅* + ½ H₂ (scission of one of its C–H bonds), up to 2.6 per nm².", "r²SCAN+rVV10": -1.99, "rev-vdW-DF2": -1.82, "optB88-vdW": -1.65, "RPBE": -0.3}, {"member": "bare Ru(0001)", "note": "C₆H₆ → C₆H₆*, up to 2.5 per nm².", "r²SCAN+rVV10": -2.83, "rev-vdW-DF2": -2.46, "optB88-vdW": -2.21, "RPBE": -0.66}, {"member": "bare W(110)", "note": "C₆H₆ → C₆H₅* + ½ H₂ (scission of one of its C–H bonds), up to 2.7 per nm².", "r²SCAN+rVV10": -2.03, "rev-vdW-DF2": -1.78, "optB88-vdW": -1.59, "RPBE": -0.3}], "agreement": {"margin": 0.03, "all methods but RPBE": {"on_each_member's_sign": {"agree": 3, "disagree": 0}, "on_each_pair's_order": {"agree": 2, "disagree": 1}}, "all methods": {"on_each_member's_sign": {"agree": 3, "disagree": 0}, "on_each_pair's_order": {"agree": 2, "disagree": 1}}, "rev-vdW-DF2 against r²SCAN+rVV10": {"on_each_member's_sign": {"agree": 3, "disagree": 0}, "on_each_pair's_order": {"agree": 2, "disagree": 1}, "mean_difference": 0.263, "mean_absolute_difference_as_percent_of_the_mean_size": 11.5, "mean_absolute_difference_in_changes_between_members_as_percent_of_their_mean_size": 23.8}, "optB88-vdW against r²SCAN+rVV10": {"on_each_member's_sign": {"agree": 3, "disagree": 0}, "on_each_pair's_order": {"agree": 2, "disagree": 1}, "mean_difference": 0.467, "mean_absolute_difference_as_percent_of_the_mean_size": 20.4, "mean_absolute_difference_in_changes_between_members_as_percent_of_their_mean_size": 33.3}, "RPBE against r²SCAN+rVV10": {"on_each_member's_sign": {"agree": 3, "disagree": 0}, "on_each_pair's_order": {"agree": 2, "disagree": 0, "too_close_to_tell": 1}, "mean_difference": 1.86, "mean_absolute_difference_as_percent_of_the_mean_size": 81.6, "mean_absolute_difference_in_changes_between_members_as_percent_of_their_mean_size": 57.1}}}, {"quantity": "the mean energy of adding a molecule, up to the full layer, in eV", "methods_and_checks": ["Plane-wave PAW DFT on slabs in the DFT code, with no zero-point terms. Learned potentials proposed the packings, r²SCAN+rVV10 relaxed them, and any other method is a single point on those. Each energy is that of its own equation, and the full layer is by our own criterion. A lower packing may exist. This method's transition states missed our check against measurements: r²SCAN+rVV10 put 18 of 19, mostly of small molecules on silicon and metals, lower against the gas than experiments do, and was off by 0.38 eV on average (76% of their mean size, or 3.7 decades in a rate at 250 °C), and rev-vdW-DF2 by 0.30 eV (59%). A second check judged r²SCAN+rVV10's mean errors by pass marks that we fixed beforehand. Its measurements are mostly of small molecules, and its desorptions mostly of weakly bound ones, near 200 K. The 55 free-energy barriers to desorption from metals were 22% off, mostly too high, which passes, but is no better than guessing one value for all (rev-vdW-DF2 was 30% off, mostly too low, and misses). Without Au and Ag r²SCAN+rVV10's error is 32%, which would miss. The 31 on bare oxides and graphite were 18% off, which passes (rev-vdW-DF2 was 29% off, and misses). The 20 prefactors of desorption were 1.5 decades off, mostly too high, which only just passes, but is no better than guessing one value for all. The 16 free-energy barriers to a first reaction on metals were 26% off, mostly too low, which misses (rev-vdW-DF2 was 26% off, mostly too low, and misses). The 14 free-energy barriers to a layer's decomposition on metals were 51% off, mostly too high, which misses, and is no better than guessing one value for all (rev-vdW-DF2 was 50% off, and misses). The worst was four times too high, in a perfect layer that left its fragments no free site, and 3 more layers gave no value. The 10 chances that a precursor reacts at a collision were 4.2 decades off, too high in 8, which misses, and is no better than guessing one value for all (rev-vdW-DF2 was 4.0 decades off, too high in 8, and misses). About half of those references are our estimates from the dose that saturates a face, whereas the calculation is for its best site. The 12 chances that H₂ or CH₄ reacts at a collision with a metal were 1.6 decades off, too high in 12, which passes (rev-vdW-DF2 was 1.0 decades off, too high in 10, and passes). The 43 full layers' densities were 27% off, which misses. On metals the outcome was right for 42 of 43 molecules that react on heating, and 18 of 27 that leave whole, which misses. Another 5 of its slowest cases hadn't ended. No rate was checked for a precursor of Mo, Ru or Hf, on a native oxide, or for any precursor on a layer. The agreement is also counted without RPBE, for lack of a dispersion term. These are calculated steps on ideal slabs, and no forecast of whether or where a film grows, even where the methods agree. A rule that we built on such steps called 22 of 50 published cases of selective deposition rightly (44%), where always saying “no selectivity” gets 25."], "members": [{"member": "bare Mo(110)", "note": "C₆H₆ → C₆H₅* + ½ H₂ (scission of one of its C–H bonds), up to 2.6 per nm².", "r²SCAN+rVV10": -1.84, "rev-vdW-DF2": -1.63, "optB88-vdW": -1.4, "RPBE": 0.04}, {"member": "bare Ru(0001)", "note": "C₆H₆ → C₆H₆*, up to 2.5 per nm².", "r²SCAN+rVV10": -2.35, "rev-vdW-DF2": -2.04, "optB88-vdW": -1.84, "RPBE": -0.12}, {"member": "bare W(110)", "note": "C₆H₆ → C₆H₅* + ½ H₂ (scission of one of its C–H bonds), up to 2.7 per nm².", "r²SCAN+rVV10": -1.83, "rev-vdW-DF2": -1.54, "optB88-vdW": -1.3, "RPBE": 0.14}], "agreement": {"margin": 0.03, "all methods but RPBE": {"on_each_member's_sign": {"agree": 3, "disagree": 0}, "on_each_pair's_order": {"agree": 2, "disagree": 0, "too_close_to_tell": 1}}, "all methods": {"on_each_member's_sign": {"agree": 1, "disagree": 2}, "on_each_pair's_order": {"agree": 2, "disagree": 0, "too_close_to_tell": 1}}, "rev-vdW-DF2 against r²SCAN+rVV10": {"on_each_member's_sign": {"agree": 3, "disagree": 0}, "on_each_pair's_order": {"agree": 2, "disagree": 0, "too_close_to_tell": 1}, "mean_difference": 0.27, "mean_absolute_difference_as_percent_of_the_mean_size": 13.5, "mean_absolute_difference_in_changes_between_members_as_percent_of_their_mean_size": 19.2}, "optB88-vdW against r²SCAN+rVV10": {"on_each_member's_sign": {"agree": 3, "disagree": 0}, "on_each_pair's_order": {"agree": 2, "disagree": 0, "too_close_to_tell": 1}, "mean_difference": 0.493, "mean_absolute_difference_as_percent_of_the_mean_size": 24.6, "mean_absolute_difference_in_changes_between_members_as_percent_of_their_mean_size": 17.3}, "RPBE against r²SCAN+rVV10": {"on_each_member's_sign": {"agree": 1, "disagree": 2}, "on_each_pair's_order": {"agree": 2, "disagree": 0, "too_close_to_tell": 1}, "mean_difference": 2.03, "mean_absolute_difference_as_percent_of_the_mean_size": 101.0, "mean_absolute_difference_in_changes_between_members_as_percent_of_their_mean_size": 67.3}}}]}